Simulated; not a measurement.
{"formula": "MgTiO3", "space_group": "R-3", "property": "how the gap and the moments change with volume and pressure", "method": {"name": "a calculation under pressure, starting from the crystal as relaxed in r²SCAN+rVV10", "program": "our DFT code", "run_in": "r²SCAN+rVV10", "as_run": ["Our DFT code calculated the response to pressure, in r²SCAN+rVV10."], "in_general": "The crystal is held at 2% less and more volume, or 1% if its gap is narrow, with its shape and atoms relaxed, in the ground state's own method and magnetic order. The gap is that method's own, and not a hybrid's. No slope counts where the two sides differ widely, as when another band edge or spin state takes over. Our DFT code or VASP gives each cell's forces, stress, moments and levels. Our DFT code relaxes the atoms, and our own scripts do so for VASP, whose stress they correct for its cutoff. They also choose the cells and take differences."}, "values": {"gap's_slope_with_the_logarithm_of_the_volume_in_eV": -1.85, "gap's_slope_with_pressure_in_meV_per_GPa": 10.2, "least_direct_gap's_slope_with_the_logarithm_of_the_volume_in_eV": -1.96, "growth_of_the_moments_for_1%_more_volume_in_%": null, "bulk_modulus_under_hydrostatic_pressure_in_GPa": 181}, "structure": {"cell": {"a": 5.044, "c": 13.831}, "sites": [["Mg", "6c", 0, 0, 0.1453], ["Ti", "6c", 0, 0, 0.356], ["O", "18f", 0.0181, 0.3715, 0.9199]], "relaxed_in": "r²SCAN+rVV10", "starting_structure": "a measured one from the Crystallography Open Database"}, "notes_on_the_results": {"notes": ["Our DFT code calculated the response to pressure, in r²SCAN+rVV10.", "Under pressure: with 2% less and more volume (steps of 0.02 in ln V), and the shape and atoms relaxed, the pressure changes by +3.78 and −3.46 GPa, which is a bulk modulus of 181 GPa. Each 1% of volume changes a by 0.28% and c by 0.44%.", "The r²SCAN+rVV10 gap changes by +38 meV when squeezed and by −36 meV when stretched, so dE/d ln V is −1.85 eV and dE/dP is 10.2 meV per GPa.", "The least direct gap changes by +40 meV when squeezed and by −38 meV when stretched, so its dE/d ln V is −1.96 eV and its dE/dP is 10.8 meV per GPa."]}, "run_times": {"this_calculation": ["Our DFT code, r²SCAN+rVV10 relaxation in a fixed cell, 5 runs (10 atoms, 432 k-points): from 6 s (1 step) to 43 s (6 steps) on 16 vCPUs (Intel Xeon), summing to 1.9 min.", "Our DFT code, r²SCAN+rVV10 single point with band energies, 3 runs (10 atoms, 98 k-points, bands at 45 k-points): 7 to 8 s each on 4 vCPUs (Intel Xeon), summing to 23 s.", "Together these used 32 vCPU-minutes."]}}